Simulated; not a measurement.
{"formula": "Ca3MnBr8", "space_group": "R-3m", "property": "one free layer's structure and bands, and the energy to peel it off the crystal", "method": {"name": "r²SCAN+U+rVV10 (U = 1.7 eV on Mn), with HSE06 for the gap that is marked so", "program": "dft", "known_error": "Layers with moments or a Hubbard U are all but untested against measurement, and in our tests of r²SCAN+rVV10 on others its exfoliation energies lay within the wide scatter of measurements for three crystals and 35% under the one measurement for a fourth, the gaps of 11 monolayers were on average a fifth narrower than tunnelling spectra give on a substrate (which itself narrows them), and the ionisation energies of three dichalcogenides were within 0.15 eV of the usual values on a substrate, so that with the narrow gaps their affinities came out 0.4 to 0.6 eV too large, while wide-gap BN's ionisation energy was 1.5 eV too small. Those tests were all without HSE06."}, "notes": ["The gap is called direct or indirect in the zone of the layer's magnetic cell.", "X lies along the layer's a, and Y along its b.", "The layer's gap and levels depend on the Hubbard U, and on the program: in our tests on three such layers, two programs' gaps differed by 0.03 to 0.5 eV.", "The layer's values leave out spin–orbit coupling.", "The free layer keeps the order of spins that it has within the crystal, and no other was tried.", "The shortest contact between the crystal's layers is Br–Br.", "The layer was relaxed with about 14 Å of vacuum between its images, keeping its symmetry, and wasn't tested for distortions or unstable vibrations. Its cell is converged to about 0.3% by its stress, with any steps made between relaxations in fixed cells.", "The space group and the ground state are the bulk crystal's, as are the sizes of the errors in the later notes, though their warnings about the method hold for the layer too.", "The remaining notes are on the crystal's structure and ground state.", "In our tests on five chlorides and bromides, the gap in r²SCAN with a U was up to 1.5 eV too narrow.", "r²SCAN+U+rVV10 can choose the wrong magnetic order, or give one to a crystal that really has none."], "caution": "Some of these results are doubtful; see the notes after them.", "structure": {"free_layer": {"layer_group_in_its_standard_setting": "p-3m1", "cell": {"a": 8.249, "b": 14.286, "gamma": 90.0}, "columns": ["element", "x", "y", "height_Å", "moment_within_its_sphere_μB"], "atoms": [["Ca", 0.0, 0.5, 0.0, 0.0], ["Ca", 0.25, 0.25, 0.0, 0.0], ["Ca", 0.25, 0.75, 0.0, 0.0], ["Ca", 0.5, 0.0, 0.0, 0.0], ["Ca", 0.75, 0.25, 0.0, 0.0], ["Ca", 0.75, 0.75, 0.0, 0.0], ["Mn", 0.0, 0.0, 0.0, -4.59], ["Mn", 0.5, 0.5, 0.0, 4.59], ["Br", 0.0, 0.6667, -1.601, 0.0], ["Br", 0.5, 0.1667, -1.601, 0.0], ["Br", 0.0, 0.1578, -1.544, -0.02], ["Br", 0.2366, 0.9211, -1.544, -0.02], ["Br", 0.2634, 0.4211, -1.544, 0.02], ["Br", 0.5, 0.6578, -1.544, 0.02], ["Br", 0.7366, 0.4211, -1.544, 0.02], ["Br", 0.7634, 0.9211, -1.544, -0.02], ["Br", 0.0, 0.8422, 1.544, -0.02], ["Br", 0.2366, 0.0789, 1.544, -0.02], ["Br", 0.2634, 0.5789, 1.544, 0.02], ["Br", 0.5, 0.3422, 1.544, 0.02], ["Br", 0.7366, 0.5789, 1.544, 0.02], ["Br", 0.7634, 0.0789, 1.544, -0.02], ["Br", 0.0, 0.3333, 1.601, 0.0], ["Br", 0.5, 0.8333, 1.601, 0.0]], "relaxed_in": "r²SCAN+U+rVV10 (U = 1.7 eV on Mn)"}, "bulk_crystal": {"cell": {"a": 8.267, "c": 18.8}, "sites": [["Ca", "9d", 0.5, 0, 0.5], ["Mn", "3b", 0, 0, 0.5], ["Br", "6c", 0, 0, 0.2505], ["Br", "18h", 0.1577, 0.8423, 0.5818]], "relaxed_in": "r²SCAN+U+rVV10 (U = 1.7 eV on Mn)", "starting_structure": "a calculated one from the Alexandria database"}}, "values": {"exfoliation_energy_meV_per_Å2": 10.5, "exfoliation_energy_meV_per_atom": 52, "layer_band_gap_eV": 4.3, "layer_gap_is_direct": null, "layer_least_direct_gap_eV": 4.3, "layer_least_direct_gap_at": "Γ", "layer_band_gap_hse06_eV": 5.03, "layer_ionisation_energy_eV": 7.29, "layer_electron_affinity_eV": 2.99, "layer_magnetic_order": "antiferromagnetic", "layer_thickness_between_outermost_nuclei_Å": 3.2, "layer_strain_when_freed_percent": -0.2, "layer_spacing_in_the_crystal_Å": 6.27, "shortest_contact_between_layers_Å": 3.88}, "ground_state": {"method": "r²SCAN+U+rVV10", "program": "dft", "energy_above_hull_meV_per_atom": 11, "magnetic_order": "antiferromagnetic"}, "notes_on_the_results": {"notes": ["The layer's gap comes out indirect, with its valence top at Y and its conduction bottom at Γ, but by under 0.1 eV, too little for the method to settle.", "In HSE06, by the DFT code, at the same positions and without spin–orbit coupling, the layer's gap is 5.03 eV. The crystal's gap in HSE06 is 4.76 eV.", "The cell given is the layer's magnetic one, with 2 times the area of its chemical cell.", "The remaining notes are on the crystal's structure and ground state.", "The crystal's relaxation began in space group C2/m with 12 atoms in the primitive cell, and ended within 0.03 Å of the higher symmetry of space group R-3m.", "The spins lie 7.9 Å or more apart and hardly couple, so they would be paramagnetic at all but the lowest temperatures."]}, "run_times": {"this_property": ["r²SCAN+U+rVV10 single point, 11 runs (24 atoms, spin-polarised): from 11 s (30 k-points) to 21 s (6 k-points, cell with vacuum) on 16 vCPUs (AMD EPYC), summing to 2.7 min.", "r²SCAN+U+rVV10 relaxation in a fixed cell, 4 runs (24 atoms, 6 k-points, spin-polarised, cell with vacuum): from 30 s (3 steps) to 35 s (4 steps) on 16 vCPUs (AMD EPYC), summing to 2.2 min.", "r²SCAN+U+rVV10 single point with band energies, 2 runs (24 atoms, 6 k-points, spin-polarised, cell with vacuum): 99 s (bands at 35 k-points) and 2.4 min (bands at 53 k-points) on 16 vCPUs (AMD EPYC).", "HSE06 single point with band energies, 2 runs (24 atoms, spin-polarised): 40 s (8 k-points, bands at 2 k-points) and 70 s (2 k-points, bands at 3 k-points, cell with vacuum) on 32 vCPUs (AMD EPYC).", "Together these used 3.4 vCPU-hours."]}}